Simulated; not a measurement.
{"formula": "La2Rh3PdSi4", "space_group": "P-4m2", "property": "Bader charges", "method": {"name": "r²SCAN, with Bader's analysis of the density", "program": "our DFT code", "known_error": "In our tests on over 100 crystals, our DFT code's and VASP's mean charges of an element differed by 0.01 e in the median, and by about 0.3 e at most, in perchlorates, where our DFT code's match a calculation with all the electrons."}, "notes": ["Sites are numbered by element in the order of the structure's list, and are given only where an element's atoms differ by 0.05 e or more.", "A Bader charge is not an oxidation state: in a salt it's usually smaller, and in an alloy it also counts how the atoms share the space.", "Our own script averages the atoms' charges, and gives any maximum of the density on a bond between two like atoms of a non-metal or metalloid to those atoms.", "Electrons between the atoms, as in an electride, count as an atom's unless the density has a maximum there."], "structure": {"cell": {"a": 4.229, "c": 9.932}, "sites": [["La", "2g", 0, 0.5, 0.2579], ["Rh", "1a", 0, 0, 0], ["Rh", "2g", 0, 0.5, 0.6237], ["Pd", "1b", 0.5, 0.5, 0], ["Si", "1c", 0.5, 0.5, 0.5], ["Si", "1d", 0, 0, 0.5], ["Si", "2g", 0, 0.5, 0.8697]], "relaxed_in": "r²SCAN", "starting_structure": "a calculated one from the Alexandria database"}, "values": {"mean_charges_e": {"La": 1.58, "Rh": -1.18, "Pd": -0.76, "Si": 0.28}, "charges_of_unlike_sites_e": {"Rh1": -0.86, "Rh2": -1.34, "Si1": 0.35, "Si2": 0.35, "Si3": 0.22}, "mean_basin_volumes_Å3": {"La": 20.0, "Rh": 20.3, "Pd": 19.0, "Si": 14.4}}, "ground_state": {"method": "r²SCAN", "program": "our DFT code", "energy_above_hull_meV_per_atom": 63, "magnetic_order": "none"}, "run_times": {"this_property": ["Our DFT code, r²SCAN single point with Bader charges (10 atoms, 486 k-points): 39 s on 4 vCPUs (AMD EPYC)."]}}